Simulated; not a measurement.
{"formula": "Y2Pt3CuSi4", "space_group": "P-4m2", "property": "electric field gradients and quadrupole couplings", "method": {"name": "r²SCAN", "program": "dft", "known_error": "These runs use's own PAW data, which differ from the ground state's."}, "notes": ["The gradients are for atoms at rest. Vzz is the tensor's principal value of largest size. A coupling is the size of eQVzz/h, for the isotope's tabulated quadrupole moment Q (Stone, IAEA, INDC(NDS)-0833, 2021). A site's number counts its element's sites in the structure's order.", "Spin–orbit coupling is left out, which can move the gradients at and beside Pt. In our tests it moved some heavy elements' by next to nothing, and Bi's in Bi₂Se₃ by over half."], "caution": "Some of these results are doubtful; see the notes after them.", "structure": {"cell": {"a": 4.124, "c": 9.919}, "sites": [["Y", "2g", 0, 0.5, 0.2466], ["Pt", "1a", 0, 0, 0], ["Pt", "2g", 0, 0.5, 0.626], ["Cu", "1b", 0.5, 0.5, 0], ["Si", "1c", 0.5, 0.5, 0.5], ["Si", "1d", 0, 0, 0.5], ["Si", "2g", 0, 0.5, 0.868]], "relaxed_in": "r²SCAN", "starting_structure": "a calculated one from the Alexandria database"}, "values": {"sites": {"Y": {"Vzz_1e21_V_per_m2": 3.13, "asymmetry": 0.34}, "Pt1": {"Vzz_1e21_V_per_m2": -11.5, "asymmetry": 0.0, "Vzz_axis": "along c"}, "Pt2": {"Vzz_1e21_V_per_m2": -0.74, "asymmetry": 0.37, "Vzz_axis": "at right angles to c"}, "Cu": {"Vzz_1e21_V_per_m2": -0.57, "asymmetry": 0.0, "isotope": "63Cu", "quadrupole_coupling_size_MHz": 3.01, "highest_NQR_line_MHz": 1.5}, "Si1": {"Vzz_1e21_V_per_m2": -2.17, "asymmetry": 0.0}, "Si2": {"Vzz_1e21_V_per_m2": -2.13, "asymmetry": 0.0}, "Si3": {"Vzz_1e21_V_per_m2": -0.63, "asymmetry": 0.4}}}, "ground_state": {"method": "r²SCAN", "program": "dft", "energy_above_hull_meV_per_atom": 0, "magnetic_order": "none"}, "notes_on_the_results": {"notes": ["At Pt2, a coarser mesh of k-points changes the gradient by 11%.", "By Löwdin's projections in the DFT code, Pt1's d orbitals hold 9.00 electrons, and dxy + dx²−y² − (dxz + dyz)/2 − dz² is +0.01, with z along the axis of Vzz; Pt2's d orbitals hold 8.93 electrons, and dxy + dx²−y² − (dxz + dyz)/2 − dz² is +0.02, with z along the axis of Vzz. These counts move charge from anions to cations, so they compare only between sites with like neighbours, and to about 0.03 electron. A positive imbalance makes Vzz more positive, but uneven p orbitals, which aren't counted, often outweigh it.", "The gradient at Pt1 and Pt2 is what is left of large parts that cancel.", "At Y, Cu, Si1, Si2 and Si3, a coarser mesh of k-points may change the gradient by up to a quarter, or by 0.04 × 10²¹ V/m² where it is small.", "We haven't compared a gradient at Pt1 and Pt2 with measurement, so the known error doesn't cover it."]}, "run_times": {"this_property": ["r²SCAN single point with electric field gradients (10 atoms, 2,352 k-points): 1.9 min on 4 vCPUs (Intel Xeon).", "r²SCAN single point with electric field gradients on a coarser k-mesh as a check (10 atoms, 1,152 k-points): 76 s on 4 vCPUs (Intel Xeon).", "r²SCAN single point (10 atoms, 576 k-points): 41 s on 4 vCPUs (AMD EPYC).", "Together these used 15 vCPU-minutes."]}}